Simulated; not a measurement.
{"material": "Sc₃Si₅ on AlSb(001)", "family": "semiconductors under one contact", "design": {"semiconductor": "AlSb", "face": "(001)", "contact": "Sc3Si5"}, "name": "Sc₃Si₅ on AlSb(001)", "semiconductor": "AlSb", "semiconductor_face": "(001)", "contact": "Sc3Si5", "contact_structure": "AlB₂ type with ordered vacancies", "contact_space_group": "P-62m", "spin": "none, so any magnetic order is left out", "terminating_element": null, "segregated_element": null, "method": "Periodic cells of alternating semiconductor and contact, each with two interfaces and its own orientation of the contact, which takes the strain. The learned potential PET-MAD chose each cell's endings and arrangement. Our DFT code then relaxed all but the semiconductor's middle in r²SCAN (PAW, 480 eV). A barrier joins r²SCAN's Fermi level to the bulk's HSE06 band edges through the electrostatic potential in that middle, with spin–orbit coupling in the valence edge. It and the interface energy are means of the cell's two interfaces. The interface energy is against the bulk semiconductor and the strained contact, whose strain energy is the learned potential's, at the chemical potentials given, which are in the middle of any range that is left free, and against the pure element for any added atoms. That with no reservoir has each cell at the potentials that favour it least, of those that the two crystals allow. A relaxation has settled once its forces are under 0.12 eV/Å and the next step promises under 0.03 eV, or once they are under 0.35 eV/Å and two steps have gained under 0.03 eV.", "check_against_measurements": {"summary": "The calculated electron barriers were compared with 84 published values, for cleanly laid metals and a few silicides on 16 semiconductors, and their difference between two semiconductors under one contact was 0.42 eV off (root mean square), or 0.38 eV without two partly finished cases. Diamond, SiC, GaN and ZnO were then set aside, as their barriers had been 0.6 to 1.2 eV off in separate checks of changing the contact, and on the other eleven it was 0.30 eV off, against 0.58 eV for predicting none, with barriers that were 0.16 eV too low on average, and nearly 0.4 eV on ZnS, ZnTe and CdTe. The difference between two contacts on one III–V crystal was worse than predicting none, and so was that between two nitrides or other such compounds on Si or Ge. On Ge, counting a later comparison, six of the seven contacts that were calculated under 0.35 eV measure 0.49 to 0.60. The ordered alloys, InAs, GaSb, AlSb, AlP, BP, BAs, BeTe, CdSe, the polar faces of CdS, compound contacts on any of these but Si and Ge, hole barriers, interface energies and the effect of changing the face are unchecked.", "properties": {"electron barrier": {"bar": "missed, with an error in a change of 0.42 eV, against a bar of 0.40 and 1.50 for predicting no change, once two partly finished cases are counted", "least_change_taken_as_resolved": "0.45 eV"}}, "failed": {"a barrier's change between two contacts on one III–V crystal": "an error in a change of 0.22 eV, against a bar of 0.40 and 0.17 for predicting no change", "a barrier's change between two nitrides or other such compounds on Si or Ge": "an error in a change of 0.36 eV, against a bar of 0.40 and 0.26 for predicting no change"}}, "notes": ["every interface is clean and at 0 K; the search lets the outer 3 to 4 Å of each crystal mix, which for a reactive metal can take up most or all of the contact, as that may be only 11 Å thick", "the search is short and can miss the lowest arrangement, and the barriers have no image lowering or band bending", "the k-mesh is shifted to leave out the zone's centre, so states at a band's very edge aren't sampled; a negative barrier means that the Fermi level lies in the band, and its size is rough", "VASP supplied the band edges' small steps from the k-mesh to the true extrema, and the spin–orbit shift"], "caution": "Some of these results are doubtful; see the notes after them.", "electron_barrier_eV": 0.73, "hole_barrier_eV": 0.85, "hse06_band_gap_eV": 1.57, "interface_energy_J_per_m2": 0.45, "interface_energy_with_no_reservoir_J_per_m2": 1.1, "values_are": "means over the cells", "cells_without_a_result": 0, "barrier_standard_error_eV": 0.08, "barrier_standard_error_is": "from the 0.14 eV by which such a contact's cells usually scatter", "chemical_potentials_against_the_elements_eV": {"Al": -0.27, "Sb": -0.27, "Sc": -0.86, "Si": -0.51}, "cells": [{"contact_face": "(10-10)", "contact_strains_percent": [6.0, -1.9], "area_angstrom2": 76.4, "formula": "Al32Sb37Sc33Si46", "electron_barrier_eV": 0.63, "hole_barrier_eV": 0.94, "interface_energy_J_per_m2": 0.5, "rough_electron_barriers_at_the_semiconductors_upper_and_lower_faces_from_the_field_in_its_middle_eV": [0.69, 0.58], "k_mesh": [4, 2, 1], "largest_force_eV_per_angstrom": 0.075, "relaxation_settled": true, "thickest_mixed_layer_angstrom": 0.8, "contact_atoms": 79, "contact_atoms_over_3.6_angstrom_from_the_semiconductors": 63, "structure_from_the_learned_potential": {"lattice_angstrom": [[4.37, 4.37, 0.0], [-8.74, 8.74, 0.0], [2.552, -2.094, 45.455]], "species": ["Sc", "Sc", "Sc", "Si", "Si", "Si", "Si", "Si", "Si", "Sc", "Sc", "Sc", "Si", "Si", "Sb", "Sc", "Sb", "Sb", "Sb", "Sb", "Al", "Al", "Al", "Al", "Sb", "Sb", "Sb", "Sb", "Al", "Al", "Al", "Al", "Sb", "Sb", "Sb", "Sb", "Al", "Al", "Al", "Al", "Sb", "Sb", "Sb", "Sb", "Al", "Al", "Al", "Al", "Sb", "Sb", "Sb", "Sb", "Al", "Al", "Al", "Al", "Sb", "Sb", "Sb", "Sb", "Al", "Al", "Al", "Al", "Sb", "Sb", "Sb", "Sb", "Al", "Al", "Al", "Al", "Sb", "Sb", "Sb", "Sb", "Al", "Al", "Al", "Al", "Sb", "Sb", "Sb", "Sb", "Si", "Sc", "Sc", "Si", "Sc", "Sc", "Sc", "Si", "Si", "Si", "Si", "Si", "Si", "Sc", "Sc", "Sc", "Sc", "Sc", "Sc", "Si", "Si", "Si", "Si", "Si", "Si", "Sc", "Sc", "Sc", "Si", "Si", "Si", "Si", "Si", "Si", "Si", "Si", "Si", "Sc", "Sc", "Sc", "Sc", "Sc", "Sc", "Si", "Si", "Si", "Si", "Si", "Si", "Sc", "Sc", "Sc", "Si", "Si", "Si", "Si", "Si", "Si", "Si", "Si", "Si", "Sc", "Sc", "Sc"], "cartesian_positions_angstrom": [[-0.577, 4.873, -17.506], [-3.519, 7.854, -17.446], [-6.345, 10.749, -17.414], [2.279, 4.909, -17.423], [-3.398, 10.903, -17.288], [-0.745, 7.65, -17.108], [-3.447, 4.979, -16.93], [-0.352, 2.139, -16.879], [-6.039, 8.254, -16.185], [1.546, 6.864, -15.634], [-4.405, 12.868, -15.566], [-1.398, 9.951, -15.551], [1.617, 3.842, -15.494], [-4.268, 9.716, -15.411], [-0.693, 4.555, -14.482], [-6.204, 8.79, -13.494], [-0.022, 1.879, -13.283], [-0.063, 7.081, -13.171], [-4.382, 6.508, -13.139], [-4.22, 11.128, -13.108], [2.165, 6.531, -11.669], [2.134, 2.292, -11.609], [-2.225, 6.622, -11.595], [-6.42, 6.408, -11.473], [-2.135, 4.371, -10.131], [2.128, 4.414, -10.047], [-6.545, 8.756, -10.103], [-2.222, 8.676, -9.918], [4.361, 4.385, -8.542], [-4.312, 4.362, -8.518], [-0.042, 4.37, -8.472], [-4.421, 8.749, -8.44], [-0.001, 2.173, -6.968], [0.008, 6.563, -6.961], [-4.373, 6.535, -6.961], [-4.374, 10.961, -6.967], [-2.185, 10.925, -5.408], [2.185, 2.185, -5.408], [-2.185, 2.185, -5.408], [-2.185, 6.555, -5.408], [-6.555, 8.74, -3.863], [2.185, 4.37, -3.863], [-2.185, 4.37, -3.863], [-2.185, 8.74, -3.863], [0.0, 8.74, -2.318], [-4.37, 8.74, -2.318], [0.0, 0.0, -2.318], [0.0, 4.37, -2.318], [-4.37, 6.555, -0.772], [-4.37, 10.925, -0.772], [0.0, 2.185, -0.772], [0.0, 6.555, -0.772], [-2.185, 2.185, 0.772], [-2.185, 6.555, 0.772], [-2.185, 10.925, 0.772], [2.185, 2.185, 0.772], [-2.185, 4.37, 2.318], [-2.185, 8.74, 2.318], [-6.555, 8.74, 2.318], [2.185, 4.37, 2.318], [0.0, 0.0, 3.863], [0.0, 4.37, 3.863], [-4.37, 4.37, 3.863], [-4.37, 8.74, 3.863], [0.0, 2.185, 5.408], [0.0, 6.555, 5.408], [-4.37, 6.555, 5.408], [-4.37, 10.925, 5.408], [-2.194, 10.972, 6.907], [2.182, 2.137, 6.968], [-2.185, 2.156, 6.932], [-2.177, 6.587, 6.944], [-2.114, 4.362, 8.441], [-2.183, 8.828, 8.459], [2.182, 4.341, 8.507], [-6.634, 8.688, 8.562], [-4.316, 4.442, 9.903], [-4.374, 8.791, 9.98], [0.014, 4.268, 10.052], [4.28, 4.313, 10.148], [0.015, 6.602, 11.429], [-3.707, 6.619, 11.468], [-5.032, 10.795, 11.628], [-0.164, 2.211, 11.874], [-6.042, 6.543, 12.784], [-7.745, 8.401, 13.109], [-4.466, 4.54, 13.247], [-2.407, 2.645, 13.257], [-3.917, 8.691, 13.675], [-1.225, 5.483, 13.805], [1.928, 2.827, 13.853], [1.378, 5.217, 15.019], [-4.48, 11.035, 15.148], [-1.631, 7.89, 15.191], [-6.21, 9.288, 15.261], [-3.372, 6.267, 15.313], [-0.289, 3.463, 15.43], [-6.084, 6.46, 15.642], [-0.216, 0.692, 15.849], [-3.076, 3.549, 15.849], [-0.973, 5.722, 17.227], [-3.88, 8.619, 17.16], [1.947, 2.807, 17.269], [1.888, 5.67, 17.322], [-1.026, 8.59, 17.351], [-3.907, 11.508, 17.359], [-0.835, 2.952, 17.739], [-3.744, 5.868, 17.702], [-6.625, 8.784, 17.657], [-3.3, 3.403, 19.144], [-6.186, 6.32, 19.116], [-0.367, 0.5, 19.126], [0.791, 4.582, 19.143], [-2.125, 7.495, 19.137], [-5.018, 10.382, 19.115], [-0.832, 2.948, 20.456], [-3.758, 5.85, 20.476], [-6.651, 8.772, 20.428], [1.89, 5.672, 20.948], [-1.035, 8.575, 20.975], [-3.923, 11.499, 20.917], [-0.982, 5.709, 21.036], [-3.899, 8.632, 21.029], [1.938, 2.797, 21.016], [-3.171, 3.531, 22.645], [-6.071, 6.434, 22.639], [-0.256, 0.616, 22.616], [-0.296, 3.491, 22.732], [-3.187, 6.413, 22.725], [-6.117, 9.305, 22.703], [1.345, 5.135, 23.224], [-1.526, 8.069, 23.305], [-4.474, 10.94, 23.16], [-1.144, 5.582, 24.581], [-4.019, 8.449, 24.556], [1.802, 2.672, 24.521], [-1.392, 2.384, 24.526], [-4.237, 5.356, 24.567], [-7.215, 8.245, 24.514], [1.345, 5.105, 25.976], [-1.649, 7.955, 26.032], [-4.485, 10.959, 25.81], [-0.3, 3.476, 26.334], [-3.313, 6.294, 26.654], [-6.096, 9.316, 26.325], [-3.16, 3.464, 26.413], [-6.124, 6.448, 26.353], [-0.274, 0.637, 26.415]]}, "structure_relaxed_in_r2scan": {"lattice_angstrom": [[4.37, 4.37, 0.0], [-8.74, 8.74, 0.0], [2.545, -2.129, 45.347]], "species": ["Sc", "Sc", "Sc", "Si", "Si", "Si", "Si", "Si", "Si", "Sc", "Sc", "Sc", "Si", "Si", "Sb", "Sc", "Sb", "Sb", "Sb", "Sb", "Al", "Al", "Al", "Al", "Sb", "Sb", "Sb", "Sb", "Al", "Al", "Al", "Al", "Sb", "Sb", "Sb", "Sb", "Al", "Al", "Al", "Al", "Sb", "Sb", "Sb", "Sb", "Al", "Al", "Al", "Al", "Sb", "Sb", "Sb", "Sb", "Al", "Al", "Al", "Al", "Sb", "Sb", "Sb", "Sb", "Al", "Al", "Al", "Al", "Sb", "Sb", "Sb", "Sb", "Al", "Al", "Al", "Al", "Sb", "Sb", "Sb", "Sb", "Al", "Al", "Al", "Al", "Sb", "Sb", "Sb", "Sb", "Si", "Sc", "Sc", "Si", "Sc", "Sc", "Sc", "Si", "Si", "Si", "Si", "Si", "Si", "Sc", "Sc", "Sc", "Sc", "Sc", "Sc", "Si", "Si", "Si", "Si", "Si", "Si", "Sc", "Sc", "Sc", "Si", "Si", "Si", "Si", "Si", "Si", "Si", "Si", "Si", "Sc", "Sc", "Sc", "Sc", "Sc", "Sc", "Si", "Si", "Si", "Si", "Si", "Si", "Sc", "Sc", "Sc", "Si", "Si", "Si", "Si", "Si", "Si", "Si", "Si", "Si", "Sc", "Sc", "Sc"], "cartesian_positions_angstrom": [[-0.532, 4.894, -17.476], [-3.517, 7.883, -17.447], [-6.368, 10.802, -17.403], [2.272, 4.942, -17.37], [-3.436, 10.904, -17.257], [-0.76, 7.668, -17.022], [-3.442, 4.984, -16.894], [-0.385, 2.175, -16.852], [-6.13, 8.2, -16.345], [1.556, 6.872, -15.589], [-4.441, 12.886, -15.55], [-1.464, 9.943, -15.541], [1.639, 3.887, -15.418], [-4.335, 9.702, -15.432], [-0.696, 4.551, -14.422], [-6.162, 8.795, -13.62], [-0.028, 1.845, -13.274], [-0.044, 7.046, -13.097], [-4.371, 6.515, -13.144], [-4.206, 11.136, -13.117], [2.177, 6.517, -11.633], [2.142, 2.276, -11.622], [-2.235, 6.601, -11.591], [-6.411, 6.419, -11.497], [-2.138, 4.365, -10.102], [2.154, 4.383, -10.032], [-6.531, 8.748, -10.104], [-2.21, 8.683, -9.934], [4.383, 4.373, -8.543], [-4.321, 4.355, -8.514], [-0.024, 4.363, -8.478], [-4.403, 8.748, -8.457], [-0.0, 2.168, -6.96], [0.01, 6.554, -6.95], [-4.375, 6.539, -6.954], [-4.372, 10.949, -6.956], [-2.185, 10.925, -5.408], [2.185, 2.185, -5.408], [-2.185, 2.185, -5.408], [-2.185, 6.555, -5.408], [-6.555, 8.74, -3.863], [2.185, 4.37, -3.863], [-2.185, 4.37, -3.863], [-2.185, 8.74, -3.863], [0.0, 8.74, -2.318], [-4.37, 8.74, -2.318], [0.0, 0.0, -2.318], [0.0, 4.37, -2.318], [-4.37, 6.555, -0.772], [-4.37, 10.925, -0.772], [0.0, 2.185, -0.772], [0.0, 6.555, -0.772], [-2.185, 2.185, 0.772], [-2.185, 6.555, 0.772], [-2.185, 10.925, 0.772], [2.185, 2.185, 0.772], [-2.185, 4.37, 2.318], [-2.185, 8.74, 2.318], [-6.555, 8.74, 2.318], [2.185, 4.37, 2.318], [0.0, 0.0, 3.863], [0.0, 4.37, 3.863], [-4.37, 4.37, 3.863], [-4.37, 8.74, 3.863], [0.0, 2.185, 5.408], [0.0, 6.555, 5.408], [-4.37, 6.555, 5.408], [-4.37, 10.925, 5.408], [-2.192, 10.972, 6.92], [2.185, 2.148, 6.979], [-2.182, 2.158, 6.957], [-2.175, 6.596, 6.961], [-2.115, 4.374, 8.455], [-2.189, 8.833, 8.477], [2.192, 4.336, 8.528], [-6.628, 8.701, 8.559], [-4.321, 4.438, 9.924], [-4.388, 8.794, 10.014], [0.017, 4.281, 10.088], [4.291, 4.296, 10.188], [0.088, 6.627, 11.439], [-3.716, 6.613, 11.444], [-5.058, 10.771, 11.659], [-0.184, 2.209, 11.896], [-6.061, 6.527, 12.784], [-7.756, 8.361, 13.158], [-4.438, 4.559, 13.251], [-2.3, 2.895, 13.27], [-3.95, 8.631, 13.713], [-1.207, 5.553, 13.812], [1.898, 2.798, 13.885], [1.317, 5.121, 15.132], [-4.498, 11.023, 15.169], [-1.634, 7.928, 15.198], [-6.212, 9.271, 15.301], [-3.345, 6.257, 15.335], [-0.348, 3.412, 15.429], [-6.077, 6.45, 15.681], [-0.245, 0.682, 15.894], [-3.109, 3.5, 15.874], [-0.973, 5.705, 17.177], [-3.87, 8.6, 17.15], [1.914, 2.808, 17.252], [1.872, 5.648, 17.394], [-1.033, 8.575, 17.38], [-3.927, 11.498, 17.381], [-0.857, 2.944, 17.759], [-3.749, 5.852, 17.714], [-6.646, 8.784, 17.708], [-3.321, 3.378, 19.137], [-6.217, 6.295, 19.102], [-0.4, 0.464, 19.141], [0.763, 4.555, 19.16], [-2.138, 7.473, 19.135], [-5.026, 10.368, 19.126], [-0.846, 2.939, 20.462], [-3.757, 5.861, 20.438], [-6.65, 8.764, 20.429], [1.874, 5.662, 20.947], [-1.027, 8.576, 20.934], [-3.931, 11.493, 20.911], [-0.973, 5.726, 21.061], [-3.874, 8.636, 21.043], [1.947, 2.802, 21.043], [-3.145, 3.54, 22.584], [-6.058, 6.454, 22.574], [-0.24, 0.626, 22.567], [-0.287, 3.494, 22.71], [-3.195, 6.399, 22.689], [-6.111, 9.305, 22.693], [1.352, 5.145, 23.219], [-1.543, 8.053, 23.22], [-4.465, 10.947, 23.163], [-1.156, 5.561, 24.541], [-4.027, 8.426, 24.518], [1.788, 2.66, 24.498], [-1.39, 2.382, 24.486], [-4.257, 5.335, 24.51], [-7.22, 8.217, 24.474], [1.347, 5.108, 25.937], [-1.619, 7.994, 25.915], [-4.477, 10.943, 25.768], [-0.294, 3.47, 26.267], [-3.266, 6.329, 26.487], [-6.1, 9.304, 26.257], [-3.144, 3.481, 26.398], [-6.098, 6.454, 26.344], [-0.261, 0.635, 26.381]]}}, {"contact_face": "(0001)", "contact_strains_percent": [-1.9, -5.6], "area_angstrom2": 95.5, "formula": "Al40Sb45Sc38Si45", "electron_barrier_eV": 0.76, "hole_barrier_eV": 0.81, "interface_energy_J_per_m2": 0.27, "k_mesh": [4, 2, 1], "largest_force_eV_per_angstrom": 0.059, "relaxation_settled": true, "thickest_mixed_layer_angstrom": 0.5, "contact_atoms": 83, "contact_atoms_over_3.6_angstrom_from_the_semiconductors": 63, "structure_from_the_learned_potential": {"lattice_angstrom": [[4.37, 4.37, 0.0], [-13.11, 8.74, 0.0], [4.247, -0.295, 40.889]], "species": ["Si", "Si", "Si", "Si", "Si", "Si", "Si", "Si", "Si", "Si", "Si", "Si", "Si", "Si", "Si", "Sc", "Sc", "Sc", "Sc", "Sc", "Sc", "Sc", "Sc", "Sc", "Sb", "Sb", "Sb", "Sb", "Sb", "Al", "Sc", "Al", "Al", "Al", "Al", "Sb", "Sb", "Sb", "Sb", "Sb", "Al", "Al", "Al", "Al", "Al", "Sb", "Sb", "Sb", "Sb", "Sb", "Al", "Al", "Al", "Al", "Al", "Sb", "Sb", "Sb", "Sb", "Sb", "Al", "Al", "Al", "Al", "Al", "Sb", "Sb", "Sb", "Sb", "Sb", "Al", "Al", "Al", "Al", "Al", "Sb", "Sb", "Sb", "Sb", "Sb", "Al", "Al", "Al", "Al", "Al", "Sb", "Sb", "Sb", "Sb", "Sb", "Al", "Al", "Al", "Al", "Al", "Sb", "Sb", "Sb", "Sb", "Sb", "Al", "Al", "Al", "Al", "Sc", "Al", "Sb", "Sb", "Sb", "Sb", "Sb", "Sc", "Sc", "Sc", "Sc", "Sc", "Sc", "Sc", "Sc", "Sc", "Si", "Si", "Si", "Si", "Si", "Si", "Si", "Si", "Si", "Si", "Si", "Si", "Si", "Si", "Si", "Sc", "Sc", "Sc", "Sc", "Sc", "Sc", "Sc", "Sc", "Sc", "Si", "Si", "Si", "Si", "Si", "Si", "Si", "Si", "Si", "Si", "Si", "Si", "Si", "Si", "Si", "Sc", "Sc", "Sc", "Sc", "Sc", "Sc", "Sc", "Sc", "Sc"], "cartesian_positions_angstrom": [[-9.56, 8.295, -17.353], [-5.162, 10.33, -17.325], [-8.644, 11.747, -17.34], [-11.667, 9.282, -17.333], [2.118, 3.08, -17.307], [-7.66, 9.666, -17.307], [2.103, 5.403, -17.247], [-3.768, 6.838, -17.244], [-1.846, 8.181, -17.206], [-5.848, 7.833, -17.235], [-0.34, 2.368, -17.244], [-1.342, 4.469, -17.203], [-3.676, 4.491, -17.174], [0.0, 6.395, -17.192], [-7.203, 5.926, -17.239], [-9.944, 10.226, -15.518], [-6.673, 11.425, -15.432], [-4.169, 8.829, -15.331], [-7.784, 7.842, -15.318], [0.588, 4.166, -15.295], [-5.294, 5.496, -15.338], [-2.491, 2.882, -15.262], [-1.996, 6.297, -15.231], [-0.399, 0.352, -15.286], [0.019, 6.58, -13.162], [-4.242, 6.896, -13.117], [-0.069, 2.25, -13.109], [-8.556, 11.028, -13.126], [-8.999, 6.496, -13.083], [2.231, 3.913, -12.899], [-10.92, 9.038, -12.749], [-6.583, 6.554, -11.765], [-2.125, 6.629, -11.555], [-2.213, 2.355, -11.466], [-6.573, 10.834, -11.204], [2.195, 4.384, -10.188], [-6.518, 4.458, -10.084], [-2.21, 4.514, -9.985], [-6.598, 8.554, -9.972], [-10.912, 8.84, -9.956], [0.036, 4.37, -8.562], [4.327, 4.374, -8.542], [-4.342, 8.722, -8.528], [-4.393, 4.406, -8.457], [-8.758, 8.702, -8.405], [-0.004, 2.192, -6.987], [-8.746, 6.5, -6.936], [-8.743, 10.945, -6.96], [0.011, 6.545, -6.98], [-4.363, 6.578, -6.938], [-6.555, 10.925, -5.408], [-2.185, 6.555, -5.408], [-6.555, 6.555, -5.408], [2.185, 2.185, -5.408], [-2.185, 2.185, -5.408], [-10.925, 8.74, -3.863], [-6.555, 4.37, -3.863], [-6.555, 8.74, -3.863], [2.185, 4.37, -3.863], [-2.185, 4.37, -3.863], [-4.37, 8.74, -2.318], [0.0, 4.37, -2.318], [-4.37, 4.37, -2.318], [-8.74, 8.74, -2.318], [-8.74, 13.11, -2.318], [-8.74, 6.555, -0.772], [0.0, 6.555, -0.772], [-4.37, 6.555, -0.772], [-8.74, 10.925, -0.772], [0.0, 2.185, -0.772], [-2.185, 6.555, 0.772], [2.185, 2.185, 0.772], [-2.185, 2.185, 0.772], [-6.555, 6.555, 0.772], [-6.555, 10.925, 0.772], [-6.555, 4.37, 2.318], [2.185, 4.37, 2.318], [-2.185, 4.37, 2.318], [-6.555, 8.74, 2.318], [-10.925, 8.74, 2.318], [0.0, 4.37, 3.863], [-8.74, 8.74, 3.863], [-8.74, 13.11, 3.863], [-4.37, 4.37, 3.863], [-4.37, 8.74, 3.863], [0.0, 6.555, 5.408], [-8.74, 10.925, 5.408], [0.0, 2.185, 5.408], [-4.37, 6.555, 5.408], [-8.74, 6.555, 5.408], [2.191, 2.239, 6.964], [-6.558, 6.505, 6.955], [-6.541, 10.933, 6.896], [-2.185, 2.139, 7.001], [-2.204, 6.575, 6.92], [-11.028, 8.752, 8.387], [-6.396, 8.751, 8.418], [-2.315, 4.392, 8.435], [-2.293, 8.696, 8.54], [2.194, 4.344, 8.646], [-8.66, 8.79, 9.678], [-0.15, 4.382, 9.911], [-4.456, 4.345, 9.985], [-4.413, 8.735, 10.205], [-11.234, 8.746, 11.166], [2.713, 4.292, 11.36], [-8.778, 6.789, 11.502], [0.122, 6.553, 11.543], [-0.067, 2.272, 11.613], [-4.827, 6.414, 11.589], [-8.719, 10.718, 11.668], [-5.976, 10.059, 13.688], [-2.064, 1.614, 13.732], [-4.245, 4.15, 13.736], [1.784, 2.619, 13.787], [-0.949, 5.04, 13.724], [-6.839, 6.72, 13.776], [-3.399, 7.504, 13.766], [-9.383, 8.838, 13.838], [-8.323, 12.663, 13.887], [-5.305, 8.093, 15.608], [-1.96, 3.503, 15.682], [0.581, 4.192, 15.697], [-2.862, 5.63, 15.633], [0.489, 6.529, 15.674], [-0.128, 1.735, 15.716], [-1.546, 7.58, 15.68], [-7.442, 8.975, 15.7], [-3.332, 9.375, 15.674], [-8.788, 7.035, 15.71], [-5.187, 5.759, 15.695], [-9.209, 10.824, 15.749], [-6.747, 11.531, 15.758], [2.9, 4.181, 15.774], [-11.148, 9.497, 15.795], [-3.492, 7.443, 17.62], [-2.047, 1.638, 17.703], [-9.322, 8.906, 17.704], [-4.207, 4.106, 17.655], [1.582, 2.669, 17.722], [-5.697, 9.93, 17.682], [-6.826, 6.726, 17.648], [-1.002, 5.248, 17.677], [-8.306, 12.564, 17.724], [-5.317, 8.012, 19.631], [0.499, 6.566, 19.676], [-11.154, 9.497, 19.686], [-2.919, 5.62, 19.649], [2.886, 4.173, 19.698], [-8.746, 7.074, 19.644], [-1.936, 3.532, 19.687], [-9.216, 10.83, 19.678], [-3.391, 9.352, 19.622], [-5.248, 5.681, 19.64], [0.557, 4.239, 19.698], [-6.711, 11.534, 19.67], [-7.408, 9.009, 19.657], [-1.586, 7.552, 19.633], [-0.14, 1.727, 19.699], [-3.472, 7.447, 21.623], [-2.042, 1.63, 21.687], [-9.327, 8.921, 21.624], [-4.232, 4.098, 21.65], [1.593, 2.665, 21.69], [-5.68, 9.936, 21.613], [-6.833, 6.71, 21.604], [-1.017, 5.247, 21.687], [-8.308, 12.571, 21.663]]}, "structure_relaxed_in_r2scan": {"lattice_angstrom": [[4.37, 4.37, 0.0], [-13.11, 8.74, 0.0], [4.247, -0.275, 40.896]], "species": ["Si", "Si", "Si", "Si", "Si", "Si", "Si", "Si", "Si", "Si", "Si", "Si", "Si", "Si", "Si", "Sc", "Sc", "Sc", "Sc", "Sc", "Sc", "Sc", "Sc", "Sc", "Sb", "Sb", "Sb", "Sb", "Sb", "Al", "Sc", "Al", "Al", "Al", "Al", "Sb", "Sb", "Sb", "Sb", "Sb", "Al", "Al", "Al", "Al", "Al", "Sb", "Sb", "Sb", "Sb", "Sb", "Al", "Al", "Al", "Al", "Al", "Sb", "Sb", "Sb", "Sb", "Sb", "Al", "Al", "Al", "Al", "Al", "Sb", "Sb", "Sb", "Sb", "Sb", "Al", "Al", "Al", "Al", "Al", "Sb", "Sb", "Sb", "Sb", "Sb", "Al", "Al", "Al", "Al", "Al", "Sb", "Sb", "Sb", "Sb", "Sb", "Al", "Al", "Al", "Al", "Al", "Sb", "Sb", "Sb", "Sb", "Sb", "Al", "Al", "Al", "Al", "Sc", "Al", "Sb", "Sb", "Sb", "Sb", "Sb", "Sc", "Sc", "Sc", "Sc", "Sc", "Sc", "Sc", "Sc", "Sc", "Si", "Si", "Si", "Si", "Si", "Si", "Si", "Si", "Si", "Si", "Si", "Si", "Si", "Si", "Si", "Sc", "Sc", "Sc", "Sc", "Sc", "Sc", "Sc", "Sc", "Sc", "Si", "Si", "Si", "Si", "Si", "Si", "Si", "Si", "Si", "Si", "Si", "Si", "Si", "Si", "Si", "Sc", "Sc", "Sc", "Sc", "Sc", "Sc", "Sc", "Sc", "Sc"], "cartesian_positions_angstrom": [[-9.564, 8.28, -17.347], [-5.16, 10.321, -17.304], [-8.645, 11.748, -17.323], [-11.661, 9.29, -17.328], [2.129, 3.076, -17.297], [-7.648, 9.666, -17.303], [2.104, 5.393, -17.218], [-3.764, 6.817, -17.216], [-1.851, 8.184, -17.205], [-5.842, 7.846, -17.222], [-0.334, 2.366, -17.24], [-1.354, 4.457, -17.183], [-3.695, 4.477, -17.192], [0.001, 6.394, -17.2], [-7.205, 5.929, -17.23], [-9.895, 10.194, -15.532], [-6.678, 11.452, -15.436], [-4.14, 8.824, -15.351], [-7.817, 7.808, -15.328], [0.582, 4.137, -15.313], [-5.298, 5.495, -15.356], [-2.53, 2.896, -15.28], [-1.982, 6.291, -15.248], [-0.41, 0.351, -15.293], [0.014, 6.561, -13.141], [-4.243, 6.844, -13.121], [-0.073, 2.246, -13.095], [-8.579, 11.041, -13.11], [-8.973, 6.456, -13.064], [2.232, 3.952, -12.916], [-10.925, 9.044, -12.763], [-6.577, 6.574, -11.727], [-2.121, 6.649, -11.558], [-2.214, 2.371, -11.479], [-6.583, 10.835, -11.243], [2.186, 4.413, -10.184], [-6.52, 4.461, -10.066], [-2.211, 4.523, -9.984], [-6.594, 8.584, -9.951], [-10.907, 8.836, -9.946], [0.034, 4.378, -8.562], [4.326, 4.376, -8.552], [-4.337, 8.724, -8.511], [-4.382, 4.405, -8.459], [-8.766, 8.7, -8.403], [-0.003, 2.193, -6.981], [-8.743, 6.506, -6.922], [-8.749, 10.947, -6.955], [0.008, 6.548, -6.967], [-4.365, 6.573, -6.928], [-6.555, 10.925, -5.408], [-2.185, 6.555, -5.408], [-6.555, 6.555, -5.408], [2.185, 2.185, -5.408], [-2.185, 2.185, -5.408], [-10.925, 8.74, -3.863], [-6.555, 4.37, -3.863], [-6.555, 8.74, -3.863], [2.185, 4.37, -3.863], [-2.185, 4.37, -3.863], [-4.37, 8.74, -2.318], [0.0, 4.37, -2.318], [-4.37, 4.37, -2.318], [-8.74, 8.74, -2.318], [-8.74, 13.11, -2.318], [-8.74, 6.555, -0.772], [0.0, 6.555, -0.772], [-4.37, 6.555, -0.772], [-8.74, 10.925, -0.772], [0.0, 2.185, -0.772], [-2.185, 6.555, 0.772], [2.185, 2.185, 0.772], [-2.185, 2.185, 0.772], [-6.555, 6.555, 0.772], [-6.555, 10.925, 0.772], [-6.555, 4.37, 2.318], [2.185, 4.37, 2.318], [-2.185, 4.37, 2.318], [-6.555, 8.74, 2.318], [-10.925, 8.74, 2.318], [0.0, 4.37, 3.863], [-8.74, 8.74, 3.863], [-8.74, 13.11, 3.863], [-4.37, 4.37, 3.863], [-4.37, 8.74, 3.863], [0.0, 6.555, 5.408], [-8.74, 10.925, 5.408], [0.0, 2.185, 5.408], [-4.37, 6.555, 5.408], [-8.74, 6.555, 5.408], [2.187, 2.233, 6.977], [-6.554, 6.502, 6.951], [-6.535, 10.943, 6.901], [-2.186, 2.14, 7.007], [-2.201, 6.562, 6.923], [-11.01, 8.746, 8.386], [-6.407, 8.746, 8.404], [-2.313, 4.389, 8.435], [-2.281, 8.692, 8.522], [2.154, 4.344, 8.637], [-8.642, 8.782, 9.712], [-0.166, 4.354, 9.946], [-4.454, 4.307, 9.986], [-4.41, 8.72, 10.177], [-11.203, 8.683, 11.187], [2.685, 4.257, 11.366], [-8.752, 6.755, 11.499], [0.198, 6.538, 11.527], [-0.012, 2.177, 11.548], [-4.75, 6.394, 11.582], [-8.683, 10.7, 11.666], [-5.869, 10.052, 13.751], [-2.053, 1.624, 13.73], [-4.219, 4.153, 13.771], [1.728, 2.625, 13.788], [-1.03, 5.25, 13.795], [-6.829, 6.758, 13.793], [-3.446, 7.508, 13.787], [-9.403, 8.85, 13.864], [-8.311, 12.641, 13.906], [-5.311, 8.062, 15.646], [-1.961, 3.538, 15.664], [0.545, 4.197, 15.674], [-2.926, 5.651, 15.674], [0.506, 6.536, 15.679], [-0.138, 1.758, 15.713], [-1.552, 7.574, 15.675], [-7.437, 9.0, 15.703], [-3.369, 9.392, 15.682], [-8.79, 7.062, 15.717], [-5.247, 5.724, 15.685], [-9.22, 10.839, 15.752], [-6.749, 11.539, 15.771], [2.874, 4.193, 15.738], [-11.16, 9.5, 15.781], [-3.488, 7.46, 17.637], [-2.057, 1.642, 17.684], [-9.336, 8.909, 17.694], [-4.193, 4.117, 17.649], [1.603, 2.676, 17.705], [-5.67, 9.935, 17.678], [-6.831, 6.758, 17.65], [-1.008, 5.279, 17.662], [-8.327, 12.602, 17.715], [-5.314, 8.008, 19.643], [0.507, 6.549, 19.679], [-11.156, 9.482, 19.69], [-2.93, 5.639, 19.657], [2.866, 4.194, 19.702], [-8.768, 7.098, 19.656], [-1.941, 3.546, 19.688], [-9.227, 10.846, 19.683], [-3.396, 9.376, 19.641], [-5.264, 5.672, 19.647], [0.534, 4.221, 19.696], [-6.739, 11.519, 19.672], [-7.408, 9.032, 19.662], [-1.571, 7.567, 19.654], [-0.139, 1.744, 19.698], [-3.481, 7.446, 21.646], [-2.056, 1.631, 21.712], [-9.344, 8.923, 21.652], [-4.199, 4.106, 21.672], [1.615, 2.666, 21.707], [-5.658, 9.948, 21.63], [-6.837, 6.745, 21.619], [-1.017, 5.278, 21.703], [-8.32, 12.6, 21.681]]}}, {"contact_face": "(10-10)", "contact_strains_percent": [-1.9, -4.6], "area_angstrom2": 114.6, "formula": "Al45Sb49Sc37Si52", "electron_barrier_eV": 0.78, "hole_barrier_eV": 0.79, "interface_energy_J_per_m2": 0.59, "k_mesh": [4, 2, 1], "largest_force_eV_per_angstrom": 0.052, "relaxation_settled": true, "thickest_mixed_layer_angstrom": 0.6, "contact_atoms": 89, "contact_atoms_over_3.6_angstrom_from_the_semiconductors": 58, "structure_from_the_learned_potential": {"lattice_angstrom": [[4.37, 4.37, 0.0], [-13.11, 13.11, 0.0], [-4.358, 0.319, 37.416]], "species": ["Sc", "Sc", "Sc", "Sc", "Sc", "Si", "Si", "Si", "Si", "Si", "Si", "Si", "Si", "Si", "Si", "Sc", "Sc", "Si", "Sc", "Sc", "Sc", "Al", "Al", "Al", "Sc", "Si", "Sb", "Sb", "Sb", "Sb", "Sb", "Sb", "Al", "Al", "Al", "Al", "Al", "Al", "Sb", "Sb", "Sb", "Sb", "Sb", "Sb", "Al", "Al", "Al", "Al", "Al", "Al", "Sb", "Sb", "Sb", "Sb", "Sb", "Sb", "Al", "Al", "Al", "Al", "Al", "Al", "Sb", "Sb", "Sb", "Sb", "Sb", "Sb", "Al", "Al", "Al", "Al", "Al", "Al", "Sb", "Sb", "Sb", "Sb", "Sb", "Sb", "Al", "Al", "Al", "Al", "Al", "Al", "Sb", "Sb", "Sb", "Sb", "Sb", "Sb", "Al", "Al", "Al", "Al", "Al", "Al", "Sb", "Sb", "Sb", "Sb", "Sb", "Sb", "Al", "Al", "Al", "Al", "Al", "Al", "Sb", "Sb", "Sb", "Sb", "Sb", "Sb", "Si", "Si", "Sb", "Sc", "Si", "Sc", "Sc", "Sc", "Si", "Sc", "Si", "Sc", "Si", "Si", "Si", "Si", "Si", "Si", "Si", "Si", "Si", "Si", "Sc", "Sc", "Sc", "Sc", "Sc", "Sc", "Sc", "Sc", "Sc", "Sc", "Si", "Si", "Si", "Si", "Si", "Si", "Si", "Si", "Si", "Si", "Sc", "Sc", "Sc", "Sc", "Sc", "Si", "Si", "Si", "Si", "Si", "Si", "Si", "Si", "Si", "Si", "Si", "Si", "Si", "Si", "Si", "Sc", "Sc", "Sc", "Sc", "Sc"], "cartesian_positions_angstrom": [[4.066, 4.31, -14.487], [1.528, 6.798, -14.41], [-3.803, 12.14, -14.304], [-1.147, 9.442, -14.151], [-6.434, 14.821, -14.26], [-0.18, 2.568, -14.23], [-10.79, 13.059, -14.036], [-8.076, 10.475, -13.995], [-2.865, 5.014, -13.79], [-6.512, 12.214, -13.828], [-9.183, 14.732, -13.851], [-5.514, 7.794, -13.732], [1.478, 4.156, -13.844], [-3.815, 9.425, -13.627], [-1.123, 6.696, -13.657], [-0.674, 4.34, -12.248], [1.618, 1.879, -12.269], [-1.249, 1.633, -12.255], [-8.737, 12.542, -12.232], [-5.913, 10.351, -12.144], [-3.312, 7.072, -12.108], [-8.894, 9.28, -11.98], [-8.676, 16.358, -11.922], [-7.042, 7.018, -11.737], [0.472, 7.729, -11.663], [-6.58, 15.059, -11.364], [-2.094, 9.043, -10.33], [2.07, 4.225, -10.293], [-10.888, 13.052, -10.064], [-6.535, 12.758, -10.026], [-2.252, 5.062, -9.96], [-6.501, 8.865, -9.832], [4.246, 4.343, -8.592], [-0.033, 4.422, -8.542], [-0.043, 8.81, -8.512], [-4.19, 8.718, -8.511], [-8.731, 13.058, -8.422], [-8.722, 8.675, -8.404], [-8.756, 10.88, -6.916], [-8.744, 15.306, -6.981], [-4.362, 6.576, -6.935], [-4.35, 10.864, -6.924], [-0.024, 2.183, -7.033], [0.018, 6.598, -6.978], [-2.185, 10.925, -5.408], [-6.555, 10.925, -5.408], [2.185, 6.555, -5.408], [-2.185, 6.555, -5.408], [-6.555, 15.295, -5.408], [2.185, 2.185, -5.408], [-6.555, 8.74, -3.863], [-6.555, 13.11, -3.863], [-2.185, 4.37, -3.863], [-2.185, 8.74, -3.863], [-10.925, 13.11, -3.863], [2.185, 4.37, -3.863], [0.0, 8.74, -2.318], [-4.37, 8.74, -2.318], [-8.74, 17.48, -2.318], [0.0, 4.37, -2.318], [-4.37, 13.11, -2.318], [-8.74, 13.11, -2.318], [-4.37, 6.555, -0.772], [-4.37, 10.925, -0.772], [0.0, 2.185, -0.772], [0.0, 6.555, -0.772], [-8.74, 10.925, -0.772], [-8.74, 15.295, -0.772], [2.185, 6.555, 0.772], [-2.185, 6.555, 0.772], [-6.555, 15.295, 0.772], [2.185, 2.185, 0.772], [-2.185, 10.925, 0.772], [-6.555, 10.925, 0.772], [-2.185, 4.37, 2.318], [-2.185, 8.74, 2.318], [-10.925, 13.11, 2.318], [2.185, 4.37, 2.318], [-6.555, 8.74, 2.318], [-6.555, 13.11, 2.318], [-8.74, 17.48, 3.863], [0.0, 4.37, 3.863], [-4.37, 13.11, 3.863], [-8.74, 13.11, 3.863], [0.0, 8.74, 3.863], [-4.37, 8.74, 3.863], [0.0, 2.185, 5.408], [0.0, 6.555, 5.408], [-8.74, 10.925, 5.408], [-8.74, 15.295, 5.408], [-4.37, 6.555, 5.408], [-4.37, 10.925, 5.408], [-6.559, 15.304, 6.962], [2.177, 2.207, 6.951], [-2.189, 10.942, 6.938], [-6.56, 10.941, 6.933], [2.186, 6.518, 6.964], [-2.171, 6.515, 6.916], [-2.103, 8.711, 8.402], [-2.134, 4.347, 8.486], [-10.937, 13.137, 8.512], [-6.601, 8.775, 8.492], [-6.582, 13.107, 8.518], [2.138, 4.347, 8.574], [-4.312, 8.695, 9.851], [-4.316, 4.41, 9.992], [-0.015, 0.05, 10.051], [-8.763, 13.071, 10.068], [-4.417, 13.113, 10.074], [-0.053, 4.404, 10.155], [-3.851, 10.807, 11.405], [-4.468, 6.636, 11.518], [-8.467, 15.311, 11.639], [-8.884, 10.925, 11.68], [0.041, 6.682, 11.643], [-0.218, 2.147, 11.722], [-2.287, 7.087, 12.891], [-11.01, 15.094, 12.995], [-5.975, 9.732, 13.0], [-9.161, 13.239, 13.538], [-2.008, 4.962, 13.782], [-0.727, 9.269, 13.896], [1.935, 6.688, 13.937], [-8.666, 17.225, 13.961], [1.501, 4.028, 13.914], [-6.102, 14.558, 14.008], [-6.677, 11.968, 14.033], [-3.644, 11.921, 14.065], [-8.244, 9.82, 15.577], [-5.622, 7.108, 15.48], [-10.808, 12.347, 15.569], [-0.301, 1.896, 15.548], [-8.142, 15.058, 15.692], [-3.067, 4.431, 15.722], [-0.268, 7.156, 15.634], [-2.884, 9.83, 15.665], [-5.479, 12.54, 15.97], [2.472, 4.631, 15.9], [-2.909, 7.135, 15.854], [-10.769, 15.053, 15.968], [-0.281, 4.544, 16.002], [-5.559, 9.828, 16.01], [-8.126, 12.434, 16.302], [-3.339, 11.96, 17.593], [-5.969, 14.615, 17.682], [-8.558, 17.217, 17.588], [1.9, 6.744, 17.575], [-0.767, 9.368, 17.554], [-5.013, 7.697, 17.722], [-7.608, 10.289, 17.839], [-10.254, 12.968, 17.818], [0.279, 2.479, 17.739], [-2.39, 5.125, 17.797], [-3.393, 9.33, 18.034], [-5.964, 11.952, 18.262], [-8.606, 14.597, 18.138], [1.921, 4.113, 18.173], [-0.754, 6.738, 18.011], [-5.646, 9.644, 19.65], [-8.279, 12.264, 19.662], [-10.898, 14.924, 19.587], [-0.413, 4.425, 19.525], [-3.074, 7.09, 19.56], [-6.129, 6.616, 19.606], [-8.715, 9.185, 19.679], [-11.357, 11.849, 19.632], [-0.835, 1.364, 19.546], [-3.548, 3.953, 19.526], [-3.381, 9.335, 21.197], [-5.98, 11.946, 21.228], [-8.581, 14.625, 21.037], [1.886, 4.115, 21.015], [-0.754, 6.728, 20.93], [-5.022, 7.691, 21.462], [-7.604, 10.294, 21.512], [-10.24, 13.005, 21.406], [0.253, 2.483, 21.362], [-2.399, 5.071, 21.31], [-3.349, 11.954, 21.743], [-5.952, 14.618, 21.67], [-8.602, 17.26, 21.582], [1.911, 6.738, 21.48], [-0.728, 9.362, 21.551]]}, "structure_relaxed_in_r2scan": {"lattice_angstrom": [[4.37, 4.37, 0.0], [-13.11, 13.11, 0.0], [-4.356, 0.306, 37.355]], "species": ["Sc", "Sc", "Sc", "Sc", "Sc", "Si", "Si", "Si", "Si", "Si", "Si", "Si", "Si", "Si", "Si", "Sc", "Sc", "Si", "Sc", "Sc", "Sc", "Al", "Al", "Al", "Sc", "Si", "Sb", "Sb", "Sb", "Sb", "Sb", "Sb", "Al", "Al", "Al", "Al", "Al", "Al", "Sb", "Sb", "Sb", "Sb", "Sb", "Sb", "Al", "Al", "Al", "Al", "Al", "Al", "Sb", "Sb", "Sb", "Sb", "Sb", "Sb", "Al", "Al", "Al", "Al", "Al", "Al", "Sb", "Sb", "Sb", "Sb", "Sb", "Sb", "Al", "Al", "Al", "Al", "Al", "Al", "Sb", "Sb", "Sb", "Sb", "Sb", "Sb", "Al", "Al", "Al", "Al", "Al", "Al", "Sb", "Sb", "Sb", "Sb", "Sb", "Sb", "Al", "Al", "Al", "Al", "Al", "Al", "Sb", "Sb", "Sb", "Sb", "Sb", "Sb", "Al", "Al", "Al", "Al", "Al", "Al", "Sb", "Sb", "Sb", "Sb", "Sb", "Sb", "Si", "Si", "Sb", "Sc", "Si", "Sc", "Sc", "Sc", "Si", "Sc", "Si", "Sc", "Si", "Si", "Si", "Si", "Si", "Si", "Si", "Si", "Si", "Si", "Sc", "Sc", "Sc", "Sc", "Sc", "Sc", "Sc", "Sc", "Sc", "Sc", "Si", "Si", "Si", "Si", "Si", "Si", "Si", "Si", "Si", "Si", "Sc", "Sc", "Sc", "Sc", "Sc", "Si", "Si", "Si", "Si", "Si", "Si", "Si", "Si", "Si", "Si", "Si", "Si", "Si", "Si", "Si", "Sc", "Sc", "Sc", "Sc", "Sc"], "cartesian_positions_angstrom": [[4.049, 4.3, -14.467], [1.536, 6.812, -14.43], [-3.812, 12.181, -14.302], [-1.153, 9.466, -14.208], [-6.446, 14.82, -14.277], [-0.192, 2.551, -14.215], [-10.79, 13.06, -14.02], [-8.099, 10.489, -14.027], [-2.865, 5.03, -13.788], [-6.527, 12.195, -13.833], [-9.19, 14.711, -13.845], [-5.504, 7.813, -13.728], [1.451, 4.168, -13.849], [-3.833, 9.457, -13.578], [-1.116, 6.719, -13.618], [-0.679, 4.342, -12.24], [1.597, 1.9, -12.271], [-1.24, 1.66, -12.229], [-8.72, 12.513, -12.209], [-5.94, 10.392, -12.096], [-3.325, 7.076, -12.1], [-8.777, 9.408, -11.937], [-8.675, 16.241, -11.914], [-7.011, 7.067, -11.737], [0.493, 7.764, -11.666], [-6.524, 15.07, -11.344], [-2.07, 9.074, -10.377], [2.022, 4.217, -10.283], [-10.916, 13.054, -10.051], [-6.506, 12.773, -10.018], [-2.246, 5.102, -9.928], [-6.447, 8.86, -9.789], [4.202, 4.37, -8.587], [-0.051, 4.428, -8.539], [-0.03, 8.795, -8.536], [-4.132, 8.705, -8.511], [-8.728, 13.066, -8.453], [-8.702, 8.673, -8.395], [-8.752, 10.896, -6.926], [-8.749, 15.31, -6.99], [-4.358, 6.555, -6.928], [-4.345, 10.854, -6.918], [-0.028, 2.194, -7.013], [0.007, 6.596, -6.964], [-2.185, 10.925, -5.408], [-6.555, 10.925, -5.408], [2.185, 6.555, -5.408], [-2.185, 6.555, -5.408], [-6.555, 15.295, -5.408], [2.185, 2.185, -5.408], [-6.555, 8.74, -3.863], [-6.555, 13.11, -3.863], [-2.185, 4.37, -3.863], [-2.185, 8.74, -3.863], [-10.925, 13.11, -3.863], [2.185, 4.37, -3.863], [0.0, 8.74, -2.318], [-4.37, 8.74, -2.318], [-8.74, 17.48, -2.318], [0.0, 4.37, -2.318], [-4.37, 13.11, -2.318], [-8.74, 13.11, -2.318], [-4.37, 6.555, -0.772], [-4.37, 10.925, -0.772], [0.0, 2.185, -0.772], [0.0, 6.555, -0.772], [-8.74, 10.925, -0.772], [-8.74, 15.295, -0.772], [2.185, 6.555, 0.772], [-2.185, 6.555, 0.772], [-6.555, 15.295, 0.772], [2.185, 2.185, 0.772], [-2.185, 10.925, 0.772], [-6.555, 10.925, 0.772], [-2.185, 4.37, 2.318], [-2.185, 8.74, 2.318], [-10.925, 13.11, 2.318], [2.185, 4.37, 2.318], [-6.555, 8.74, 2.318], [-6.555, 13.11, 2.318], [-8.74, 17.48, 3.863], [0.0, 4.37, 3.863], [-4.37, 13.11, 3.863], [-8.74, 13.11, 3.863], [0.0, 8.74, 3.863], [-4.37, 8.74, 3.863], [0.0, 2.185, 5.408], [0.0, 6.555, 5.408], [-8.74, 10.925, 5.408], [-8.74, 15.295, 5.408], [-4.37, 6.555, 5.408], [-4.37, 10.925, 5.408], [-6.552, 15.31, 6.988], [2.18, 2.23, 6.945], [-2.188, 10.936, 6.95], [-6.561, 10.921, 6.928], [2.191, 6.509, 6.993], [-2.168, 6.514, 6.929], [-2.12, 8.708, 8.413], [-2.134, 4.346, 8.497], [-10.912, 13.188, 8.494], [-6.589, 8.771, 8.498], [-6.576, 13.073, 8.498], [2.185, 4.329, 8.614], [-4.32, 8.69, 9.886], [-4.328, 4.418, 10.005], [0.064, 0.022, 10.102], [-8.746, 13.16, 10.062], [-4.414, 13.065, 10.07], [-0.039, 4.361, 10.17], [-3.839, 10.793, 11.431], [-4.457, 6.631, 11.548], [-7.963, 15.302, 11.598], [-9.271, 10.95, 11.532], [0.044, 6.659, 11.62], [-0.292, 2.118, 11.746], [-2.267, 7.06, 12.888], [-11.137, 15.036, 13.09], [-6.039, 9.797, 12.952], [-9.17, 13.382, 13.516], [-2.037, 4.925, 13.751], [-0.736, 9.229, 13.906], [1.871, 6.669, 13.946], [-8.743, 17.183, 13.922], [1.461, 4.03, 13.893], [-6.059, 14.559, 14.081], [-6.668, 12.002, 13.984], [-3.621, 11.936, 14.081], [-8.242, 9.798, 15.6], [-5.634, 7.078, 15.522], [-10.819, 12.385, 15.526], [-0.323, 1.895, 15.504], [-8.132, 15.073, 15.7], [-3.078, 4.433, 15.708], [-0.278, 7.164, 15.716], [-2.898, 9.803, 15.685], [-5.482, 12.522, 15.965], [2.439, 4.641, 15.88], [-2.911, 7.115, 15.859], [-10.784, 15.079, 15.993], [-0.317, 4.544, 15.995], [-5.576, 9.831, 15.992], [-8.136, 12.43, 16.286], [-3.348, 11.962, 17.551], [-5.971, 14.622, 17.615], [-8.564, 17.235, 17.512], [1.889, 6.749, 17.538], [-0.774, 9.368, 17.525], [-5.018, 7.706, 17.72], [-7.612, 10.299, 17.83], [-10.261, 12.971, 17.786], [0.254, 2.474, 17.706], [-2.396, 5.123, 17.784], [-3.397, 9.342, 18.06], [-5.978, 11.95, 18.25], [-8.628, 14.602, 18.096], [1.906, 4.102, 18.146], [-0.757, 6.745, 18.069], [-5.686, 9.619, 19.63], [-8.309, 12.251, 19.64], [-10.936, 14.902, 19.546], [-0.434, 4.397, 19.499], [-3.105, 7.062, 19.54], [-6.084, 6.655, 19.59], [-8.685, 9.228, 19.653], [-11.344, 11.879, 19.595], [-0.819, 1.371, 19.507], [-3.532, 3.986, 19.514], [-3.388, 9.329, 21.154], [-5.995, 11.944, 21.205], [-8.599, 14.633, 20.991], [1.878, 4.106, 20.989], [-0.754, 6.722, 20.879], [-5.02, 7.683, 21.438], [-7.626, 10.301, 21.488], [-10.249, 13.01, 21.359], [0.237, 2.48, 21.316], [-2.397, 5.07, 21.274], [-3.343, 11.969, 21.771], [-5.958, 14.623, 21.671], [-8.609, 17.263, 21.573], [1.908, 6.729, 21.474], [-0.729, 9.358, 21.559]]}}], "notes_on_the_results": {"notes": ["in cells 1 and 2 the two interfaces together are rich in the semiconductor's anions, as the search could choose among a face's endings and add atoms; a real contact with fewer to draw on could have another barrier", "the search could add or remove atoms at the chemical potentials given, as if from a reservoir, and the interface energy includes what that gained; had the two crystals been their only source, with pure elements left over, the same cells would give 1.10 J/m², or less if those elements reacted in turn"]}, "run_times": ["structure search with the learned potential PET-MAD, 4 runs (148 to 185 atoms): 839 to 1,482 s each on 16 vCPUs (AMD EPYC).", "r²SCAN relaxation in our DFT code, 3 runs (148 to 183 atoms): 216 to 299 s each on 16 vCPUs (AMD EPYC, Intel Xeon).", "r²SCAN single point in our DFT code (148 atoms): 494 s on 16 vCPUs (Intel Xeon).", "r²SCAN single point in our DFT code, 2 runs (168 to 183 atoms): 224 to 232 s each on 16 vCPUs (AMD EPYC, Intel Xeon)."]}